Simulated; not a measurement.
{"subject": "A step of wet etching: the Si–Ge bond of SiH₂(GeH₃)–GeH₃, attacked in water by F⁻ with NH₄⁺, with 3 further water molecules", "context": "The cluster is a free molecule that stands for one site of SiGe, with no lattice to hold it. The etchant is met in ammonium fluoride. Clusters and etchants are crossed systematically, so this needn't be a workable etch, and one step's rate isn't a film's etch rate.", "cluster_smiles": "[GeH3][SiH2:1][GeH3:2]", "etchant_smiles": "[F-:3].[NH4+]", "numbered_atoms": "1 is the centre, 2 leaves it, and 3 or an atom like it attacks. Protons on N, O, S and halogens are free to move, so the names are of the starting forms.", "total_charge": 0, "method": {"search": "A learned potential (OrbMol-v2), with a correction for the solvent that we fitted to DFT, searched at random for the complexes, intermediates and saddles, with protons passing directly or by way of the other molecules. It kept only paths on which the named etchant breaks the named bond, though a water may bind the centre too, and which leave the cluster's other bonds whole. So an attack by another of the molecules, on another bond or on a capping group may be faster. Most of that search ran on a quicker network that we taught to copy the potential, which then refined the lowest. All structures are closed shells, so no path by way of radicals, or of the solid's own electrons and holes, was searched.", "structures_and_vibrations": "B3LYP-D4 in PySCF, in a C-PCM continuum of water with SMD's radii (but at least 2 Å for metals), then converged the lowest candidates, followed each saddle downhill to both its ends by relaxations in short steps, and gave the vibrations, by differences of its forces. Its basis is def2-SVP on H to F, and def2-TZVP on heavier atoms without the main groups' f functions, with diffuse functions on N, chalcogens and halogens. Every structure, vibration and energy here is from DFT or beyond. ", "energies": "Final energies are single points by PySCF, in the def2-TZVPD basis with density fitting, in SMD's continuum of water at 25 °C, with SMD18's radii for Br and I and at least 2 Å for each metal. Elements past Kr have def2's scalar-relativistic core potentials, and there is no other relativity, no spin–orbit coupling and no counterpoise correction. The second continuum is C-PCM, with 1.2 times the van der Waals radii (1.32 Å for H, and at least 2.4 Å for metals) and no surface tensions. The values in a vacuum are on the same structures. There most ions with two or more negative charges don't bind their last electrons, which only the basis holds in. CCSD(T) is a composite estimate of its basis limit in a vacuum, with ωB97M-V's solvation energy added: Hartree–Fock in quadruple zeta, MP2's correlation extrapolated from triple and quadruple zeta (both by PySCF), and Psi4's DLPNO-CCSD(T) less its local MP2 in triple zeta, with its normal cut-offs, but for a tight one on pairs and looser ones on triples. The bases are jun-cc-pV(n+d)Z for H, B to F and Al to Cl, cc-pwCVnZ for the d block, and aug-cc-pwCVnZ less its highest diffuse shell for the heavier p block, with core potentials from Cu on. The d block's outer cores and the heavier p block's d shells are correlated, and other cores are frozen. On 14 small reactions of ours, the local approximation was 0.014 eV (0.6% of their mean size) from canonical CCSD(T) on average, and at most 0.04 eV (3%), and bound every complex a little too weakly.", "charges_and_bond_orders": "Charges, Wiberg's bond orders (both in intrinsic atomic orbitals) and frontier levels are ωB97M-V's in SMD. Atoms are numbered by their lines in that point's own structure, and angles are in degrees.", "free_energies": "A free energy adds to each method's energy the zero-point and thermal terms of a rigid rotor and harmonic oscillator, with Grimme's free-rotor entropy for soft modes, at 1 mol/L. Each state is the lowest arrangement that was found for it, with no symmetry number or entropy of conformers, so values are for one bond. Changes of conformer and of hydrogen bonds, the moves of protons away from an intermediate's centre or within the reactants' and products' complexes, and a metal's uptake of water are all taken to be fast.", "barriers_and_rates": "The barrier is the largest rise in free energy along the path, from the separate reactants, their complex, or any intermediate that is reached before that rise's top. B3LYP-D4, with estimated thermal terms, judges which minima off the path are so reached. But where such a minimum seemed deep enough to raise the barrier, and its way in lay within about 30 kJ/mol of that top, ωB97M-V at 25 °C settles it for all methods. Every method's barrier is along the path that is lowest by ωB97M-V, which needn't be its own lowest. Rates are Eyring's, with no tunnelling or recrossing. The continuum is that of pure water at 25 °C at every temperature, which is a rough stand-in for a hot or concentrated bath, and its own entropy is counted in the energy. Bringing molecules together costs a gas's entropy here, so a barrier from the separate reactants probably grows too fast with temperature, by roughly 15 kJ/mol in 100 K, and these rates give no reliable activation energy."}, "known_errors": "These calculations missed their check against measurements, in every method. On 31 measured rates of molecules in water, ωB97M-V's barriers are 13 kJ/mol (17%) off on average, which is over a hundredfold in rate. It orders 49 of 53 clearly different pairs of molecules' rates rightly, but its differences are about as far off as the measured ones are large. Against 19 etch rates of Si, Ge and their compounds, each taken as one site's barrier, it's 27 kJ/mol (30%) off, and orders only 16 of 21 clear pairs rightly, so it doesn't predict selectivities. Its 22 activation energies are 30 kJ/mol (51%) too low on average. No molecule tested an oxidation, fluoride's attack on Si, or any bond of Si or Ge but Si–O, and nothing tested HfO₂, ZrO₂, a low-k film or any III–V compound but AlN. For bonds of Ge, ωB97M-V rightly makes SiGe slower than Si in TMAH, but with a barrier 40 kJ/mol (46%) too high. That of Ge in H₂O₂ is 57 (83%) too high, which wrongly makes it slower than Si there, though it really etches far faster. In our own tests, three new searches in place of the one, with an earlier and less thorough way of following them up, moved 102 barriers by 4 kJ/mol (6%) on average, 13 of them by over 10, and by at most 26. Converging and vibrating the structures again in a triple-zeta basis on every atom moved 21 smaller cases' barriers by 1.2 kJ/mol (1.4%) on average, and by at most 4. The forces leave out the grid's response. Adding it, on a finer grid, moved 34 structures' free energies by 0.3 kJ/mol on average (0.4% of a typical barrier), and by at most 3.", "separate_reactants": {"about": "The zero of every level is the cluster alone at 1 mol/L, and the etchant together with its waters at 1 mol/L, each in the continuum. That leaves out the coming together of F⁻ and NH₄⁺ from a dilute bath, whose free energy is −6 kJ/mol by ωB97M-V at 1 mol/L, from three waters round each. The etchant's waters are arranged as in a further search, for forms with fewer hydrogen bonds, whose softer vibrations lower the free energy. ", "cluster": {"centre": "Si2", "centre's_charge": 0.28, "centre's_neighbours": [{"atoms": "Si2–Ge3", "group": "GeH₃, which leaves", "length_ang": 2.39, "bond_order": 1.0, "charge": 0.23}, {"atoms": "Si2–Ge1", "group": "GeH₃", "length_ang": 2.391, "bond_order": 1.0, "charge": 0.23, "angle_from_the_leaving_atom": 111}, {"atoms": "Si2–H7", "group": "H", "length_ang": 1.488, "bond_order": 0.96, "charge": -0.12, "angle_from_the_leaving_atom": 110}, {"atoms": "Si2–H8", "group": "H", "length_ang": 1.488, "bond_order": 0.96, "charge": -0.12, "angle_from_the_leaving_atom": 109}], "highest_filled_eV": -9.557, "lowest_empty_eV": 1.316}, "etchant_with_its_waters": {"molecules": "F⁻ + NH₄⁺ + 3 H₂O", "highest_filled_eV": -11.274, "imaginary_modes_counted_as_real_per_cm": ["50i", "33i", "23i", "15i"]}}, "mechanism": "associative: the centre takes a new group, and the bond breaks afterwards", "lowest_path_found": [{"point": "the reactants' complex", "molecules": "Ge₂SiH₈ + F⁻ + NH₄⁺ + 3 H₂O", "free_energy_at_25_C_kJ_per_mol": {"ωB97M-V": 38.9, "PBE0-D3(BJ)": 33.4, "r²SCAN-D4": 37.9, "LC-ωPBE-D3(BJ)": 38.0, "ωB97M-V in C-PCM": 49.3}, "energy_without_thermal_terms_by_ωB97M-V_kJ_per_mol": -29.0, "centre": "Si2", "centre's_charge": 0.28, "centre's_neighbours": [{"atoms": "Si2–Ge3", "group": "GeH₃, which leaves", "length_ang": 2.392, "bond_order": 1.0, "charge": 0.23}, {"atoms": "Si2–Ge1", "group": "GeH₃", "length_ang": 2.389, "bond_order": 1.0, "charge": 0.23, "angle_from_the_leaving_atom": 109}, {"atoms": "Si2–H12", "group": "H", "length_ang": 1.486, "bond_order": 0.96, "charge": -0.12, "angle_from_the_leaving_atom": 110}, {"atoms": "Si2–H13", "group": "H", "length_ang": 1.488, "bond_order": 0.96, "charge": -0.11, "angle_from_the_leaving_atom": 110}]}, {"point": "saddle 1", "what": "Between the two ends of its descents, Si2–F4 forms.", "unstable_mode_per_cm": "114i", "that_mode_mostly_changes": ["Si2–F4"], "free_energy_at_25_C_kJ_per_mol": {"ωB97M-V": 80.4, "PBE0-D3(BJ)": 80.5, "r²SCAN-D4": 80.6, "LC-ωPBE-D3(BJ)": 86.1, "ωB97M-V in C-PCM": 75.9}, "energy_without_thermal_terms_by_ωB97M-V_kJ_per_mol": 6.8, "centre": "Si2", "centre's_charge": 0.42, "centre's_neighbours": [{"atoms": "Si2–Ge3", "group": "GeH₃, which leaves", "length_ang": 2.437, "bond_order": 0.9, "charge": 0.12}, {"atoms": "Si2–Ge1", "group": "GeH₃", "length_ang": 2.385, "bond_order": 0.99, "charge": 0.21, "angle_from_the_leaving_atom": 100}, {"atoms": "Si2–F4", "group": "F", "length_ang": 2.334, "bond_order": 0.12, "charge": -0.74, "hydrogen_bonds_accepted": 1, "angle_from_the_leaving_atom": 176}, {"atoms": "Si2–H12", "group": "H", "length_ang": 1.478, "bond_order": 0.94, "charge": -0.14, "angle_from_the_leaving_atom": 99}, {"atoms": "Si2–H13", "group": "H", "length_ang": 1.481, "bond_order": 0.94, "charge": -0.13, "angle_from_the_leaving_atom": 102}]}, {"point": "intermediate 1", "what": "an adduct", "molecules": "Ge₂SiH₈F⁻ + NH₄⁺ + 3 H₂O", "free_energy_at_25_C_kJ_per_mol": {"ωB97M-V": 61.2, "PBE0-D3(BJ)": 62.4, "r²SCAN-D4": 62.6, "LC-ωPBE-D3(BJ)": 73.9, "ωB97M-V in C-PCM": 55.1}, "energy_without_thermal_terms_by_ωB97M-V_kJ_per_mol": -13.9, "centre": "Si2", "centre's_charge": 0.61, "centre's_neighbours": [{"atoms": "Si2–Ge3", "group": "GeH₃, which leaves", "length_ang": 2.551, "bond_order": 0.75, "charge": -0.01}, {"atoms": "Si2–Ge1", "group": "GeH₃", "length_ang": 2.395, "bond_order": 0.95, "charge": 0.16, "angle_from_the_leaving_atom": 90}, {"atoms": "Si2–F4", "group": "F", "length_ang": 1.841, "bond_order": 0.32, "charge": -0.67, "hydrogen_bonds_accepted": 1, "angle_from_the_leaving_atom": 176}, {"atoms": "Si2–H12", "group": "H", "length_ang": 1.487, "bond_order": 0.91, "charge": -0.16, "angle_from_the_leaving_atom": 92}, {"atoms": "Si2–H13", "group": "H", "length_ang": 1.488, "bond_order": 0.9, "charge": -0.17, "angle_from_the_leaving_atom": 88}]}, {"point": "held point 1", "what": "No lower saddle was found for this part, in which Si2–Ge3 breaks. In its place this is the structure relaxed with Si2–Ge3 held apart, from which DFT falls to the bonded side when it's let go.", "force_left_on_that_bond_eV_per_ang": 0.15, "free_energy_at_25_C_kJ_per_mol": {"ωB97M-V": 80.0, "PBE0-D3(BJ)": 89.3, "r²SCAN-D4": 87.1, "LC-ωPBE-D3(BJ)": 105.0, "ωB97M-V in C-PCM": 75.2}, "energy_without_thermal_terms_by_ωB97M-V_kJ_per_mol": 17.0, "note": "By ωB97M-V, with the thermal terms, it lies under a neighbouring minimum, and so is no barrier from that side.", "centre": "Si2", "centre's_charge": 0.92, "centre's_neighbours": [{"atoms": "Si2–Ge3", "group": "GeH₃, which leaves", "length_ang": 3.905, "bond_order": 0.07, "charge": -0.4}, {"atoms": "Si2–Ge1", "group": "GeH₃", "length_ang": 2.392, "bond_order": 0.97, "charge": 0.18, "angle_from_the_leaving_atom": 70}, {"atoms": "Si2–F4", "group": "F", "length_ang": 1.649, "bond_order": 0.58, "charge": -0.61, "hydrogen_bonds_accepted": 0, "angle_from_the_leaving_atom": 172}, {"atoms": "Si2–H12", "group": "H", "length_ang": 1.479, "bond_order": 0.92, "charge": -0.16, "angle_from_the_leaving_atom": 83}, {"atoms": "Si2–H13", "group": "H", "length_ang": 1.481, "bond_order": 0.92, "charge": -0.16, "angle_from_the_leaving_atom": 70}]}, {"point": "intermediate 2", "what": "an intermediate with the bond broken and a new group on the centre", "molecules": "GeSiH₅F + GeH₃⁻ + NH₄⁺ + 3 H₂O", "free_energy_at_25_C_kJ_per_mol": {"ωB97M-V": 81.2, "PBE0-D3(BJ)": 88.3, "r²SCAN-D4": 86.5, "LC-ωPBE-D3(BJ)": 108.3, "ωB97M-V in C-PCM": 75.9}, "energy_without_thermal_terms_by_ωB97M-V_kJ_per_mol": 10.7, "centre": "Si2", "centre's_charge": 0.87, "centre's_neighbours": [{"atoms": "Si2–Ge3", "group": "GeH₃, which leaves", "length_ang": 3.568, "bond_order": 0.07, "charge": -0.32}, {"atoms": "Si2–Ge1", "group": "GeH₃", "length_ang": 2.388, "bond_order": 0.97, "charge": 0.19, "angle_from_the_leaving_atom": 82}, {"atoms": "Si2–F4", "group": "F", "length_ang": 1.679, "bond_order": 0.53, "charge": -0.61, "hydrogen_bonds_accepted": 1, "angle_from_the_leaving_atom": 162}, {"atoms": "Si2–H12", "group": "H", "length_ang": 1.48, "bond_order": 0.92, "charge": -0.15, "angle_from_the_leaving_atom": 91}, {"atoms": "Si2–H13", "group": "H", "length_ang": 1.474, "bond_order": 0.92, "charge": -0.16, "angle_from_the_leaving_atom": 62}], "imaginary_modes_counted_as_real_per_cm": ["39i"]}, {"point": "held point 2", "what": "No lower saddle was found for this part, in which Si2–O7 forms. In its place this is the structure relaxed with Si2–O7 held apart, from which DFT falls to the bonded side when it's let go.", "force_left_on_that_bond_eV_per_ang": 0.1, "free_energy_at_25_C_kJ_per_mol": {"ωB97M-V": 82.9, "PBE0-D3(BJ)": 96.2, "r²SCAN-D4": 92.5, "LC-ωPBE-D3(BJ)": 110.3, "ωB97M-V in C-PCM": 78.7}, "energy_without_thermal_terms_by_ωB97M-V_kJ_per_mol": 21.1, "centre": "Si2", "centre's_charge": 0.94, "centre's_neighbours": [{"atoms": "Si2–Ge3", "group": "GeH₃, which leaves", "length_ang": 4.049, "bond_order": 0, "charge": -0.4}, {"atoms": "Si2–Ge1", "group": "GeH₃", "length_ang": 2.392, "bond_order": 0.97, "charge": 0.19, "angle_from_the_leaving_atom": 77}, {"atoms": "Si2–F4", "group": "F", "length_ang": 1.645, "bond_order": 0.59, "charge": -0.6, "hydrogen_bonds_accepted": 0, "angle_from_the_leaving_atom": 90}, {"atoms": "Si2–O7", "group": "OH₂", "length_ang": 3.367, "bond_order": 0.03, "charge": -0.84, "hydrogen_bonds_accepted": 0, "angle_from_the_leaving_atom": 89}, {"atoms": "Si2–H12", "group": "H", "length_ang": 1.477, "bond_order": 0.92, "charge": -0.16, "angle_from_the_leaving_atom": 49}, {"atoms": "Si2–H13", "group": "H", "length_ang": 1.483, "bond_order": 0.92, "charge": -0.16, "angle_from_the_leaving_atom": 158}], "other_imaginary_modes_counted_as_real_per_cm": ["14i"]}, {"point": "intermediate 3", "what": "an intermediate with the bond broken and a new group on the centre", "molecules": "GeSiH₇OF + GeH₃⁻ + NH₄⁺ + 2 H₂O", "free_energy_at_25_C_kJ_per_mol": {"ωB97M-V": 81.9, "PBE0-D3(BJ)": 95.3, "r²SCAN-D4": 91.9, "LC-ωPBE-D3(BJ)": 109.3, "ωB97M-V in C-PCM": 76.4}, "energy_without_thermal_terms_by_ωB97M-V_kJ_per_mol": 10.8, "centre": "Si2", "centre's_charge": 0.93, "centre's_neighbours": [{"atoms": "Si2–Ge3", "group": "GeH₃, which leaves", "length_ang": 4.464, "bond_order": 0, "charge": -0.41}, {"atoms": "Si2–Ge1", "group": "GeH₃", "length_ang": 2.391, "bond_order": 0.96, "charge": 0.17, "angle_from_the_leaving_atom": 68}, {"atoms": "Si2–F4", "group": "F", "length_ang": 1.693, "bond_order": 0.5, "charge": -0.65, "hydrogen_bonds_accepted": 0, "angle_from_the_leaving_atom": 98}, {"atoms": "Si2–O8", "group": "OH₂", "length_ang": 2.269, "bond_order": 0.23, "charge": -0.75, "hydrogen_bonds_accepted": 0, "angle_from_the_leaving_atom": 84}, {"atoms": "Si2–H12", "group": "H", "length_ang": 1.475, "bond_order": 0.92, "charge": -0.17, "angle_from_the_leaving_atom": 52}, {"atoms": "Si2–H13", "group": "H", "length_ang": 1.478, "bond_order": 0.91, "charge": -0.17, "angle_from_the_leaving_atom": 162}], "imaginary_modes_counted_as_real_per_cm": ["12i"]}, {"point": "saddle 2", "what": "Between the two ends of its descents, H25 moves from O8 to Ge3.", "unstable_mode_per_cm": "1104i", "that_mode_mostly_changes": ["O8–H25", "Ge3–H25"], "free_energy_at_25_C_kJ_per_mol": {"ωB97M-V": 98.0, "PBE0-D3(BJ)": 105.3, "r²SCAN-D4": 94.2, "LC-ωPBE-D3(BJ)": 114.9, "ωB97M-V in C-PCM": 85.2}, "energy_without_thermal_terms_by_ωB97M-V_kJ_per_mol": 36.4, "centre": "Si2", "centre's_charge": 0.9, "centre's_neighbours": [{"atoms": "Si2–Ge3", "group": "GeH₃, which leaves", "length_ang": 4.419, "bond_order": 0, "charge": -0.16}, {"atoms": "Si2–Ge1", "group": "GeH₃", "length_ang": 2.399, "bond_order": 0.95, "charge": 0.16, "angle_from_the_leaving_atom": 66}, {"atoms": "Si2–F4", "group": "F", "length_ang": 1.768, "bond_order": 0.42, "charge": -0.64, "hydrogen_bonds_accepted": 1, "angle_from_the_leaving_atom": 144}, {"atoms": "Si2–O8", "group": "OH₂", "length_ang": 1.995, "bond_order": 0.37, "charge": -0.76, "hydrogen_bonds_accepted": 1, "angle_from_the_leaving_atom": 38}, {"atoms": "Si2–H12", "group": "H", "length_ang": 1.481, "bond_order": 0.91, "charge": -0.18, "angle_from_the_leaving_atom": 123}, {"atoms": "Si2–H13", "group": "H", "length_ang": 1.481, "bond_order": 0.91, "charge": -0.17, "angle_from_the_leaving_atom": 76}], "other_changing_bonds": [{"atoms": "Ge3–H25", "length_ang": 1.884, "bond_order": 0.51}, {"atoms": "O8–H25", "length_ang": 1.22, "bond_order": 0.41}]}, {"point": "the products' complex", "molecules": "GeSiH₆OF⁻ + GeH₄ + NH₄⁺ + 2 H₂O", "free_energy_at_25_C_kJ_per_mol": {"ωB97M-V": -1.9, "PBE0-D3(BJ)": 15.8, "r²SCAN-D4": 7.7, "LC-ωPBE-D3(BJ)": 9.3, "ωB97M-V in C-PCM": -9.0}, "energy_without_thermal_terms_by_ωB97M-V_kJ_per_mol": -71.8, "centre": "Si2", "centre's_charge": 0.97, "centre's_neighbours": [{"atoms": "Si2–Ge3", "group": "GeH₄, which leaves", "length_ang": 4.182, "bond_order": 0, "charge": 0.39}, {"atoms": "Si2–Ge1", "group": "GeH₃", "length_ang": 2.408, "bond_order": 0.92, "charge": 0.12}, {"atoms": "Si2–F4", "group": "F", "length_ang": 1.781, "bond_order": 0.41, "charge": -0.7, "hydrogen_bonds_accepted": 0}, {"atoms": "Si2–O7", "group": "OH", "length_ang": 1.857, "bond_order": 0.47, "charge": -0.87, "hydrogen_bonds_accepted": 2}, {"atoms": "Si2–H12", "group": "H", "length_ang": 1.492, "bond_order": 0.9, "charge": -0.2}, {"atoms": "Si2–H13", "group": "H", "length_ang": 1.486, "bond_order": 0.89, "charge": -0.2}]}], "barrier": {"at_25_C_kJ_per_mol": {"ωB97M-V": 98.0, "PBE0-D3(BJ)": 105.3, "r²SCAN-D4": 94.2, "LC-ωPBE-D3(BJ)": 114.9, "ωB97M-V in C-PCM": 85.2}, "range_over_the_methods_kJ_per_mol": 29.7, "that_range_as_percent_of_ωB97M-V's_barrier": 30, "by_ωB97M-V_it_runs": "from the separate reactants to saddle 2", "its_parts_by_ωB97M-V_kJ_per_mol": {"energy_in_a_vacuum": 1.2, "the_continuum": 35.3, "zero_point_energy": -0.7, "thermal_enthalpy": -4.4, "minus_T_times_entropy": 66.7}, "the_same_rise_by_the_structures'_B3LYP-D4_kJ_per_mol": 115.5}, "rates": [{"celsius": 25, "barrier_by_ωB97M-V_kJ_per_mol": 98.0, "log10_of_the_rate_per_second_with_1_mol_per_L_of_etchant_with_its_parts_together": {"ωB97M-V": -4.4, "PBE0-D3(BJ)": -5.7, "r²SCAN-D4": -3.7, "LC-ωPBE-D3(BJ)": -7.3, "ωB97M-V in C-PCM": -2.1}}, {"celsius": 80, "barrier_by_ωB97M-V_kJ_per_mol": 109.5, "log10_of_the_rate_per_second_with_1_mol_per_L_of_etchant_with_its_parts_together": {"ωB97M-V": -3.3, "PBE0-D3(BJ)": -4.4, "r²SCAN-D4": -2.8, "LC-ωPBE-D3(BJ)": -5.8, "ωB97M-V in C-PCM": -1.4}}], "another_path": {"mechanism": "associative: the centre takes a new group, and the bond breaks afterwards", "points": ["the reactants' complex", "saddle 1", "intermediate 1", "held point 1", "intermediate 2", {"point": "saddle 3", "what": "Between the two ends of its descents, Si2–O7 forms, H24 moves from O7 to O8 and H25 moves from O8 to Ge3.", "unstable_mode_per_cm": "1380i", "that_mode_mostly_changes": ["O8–H25", "Ge3–H25"], "free_energy_at_25_C_kJ_per_mol": {"ωB97M-V": 110.7, "PBE0-D3(BJ)": 114.4, "r²SCAN-D4": 102.6, "LC-ωPBE-D3(BJ)": 127.0, "ωB97M-V in C-PCM": 97.6}, "energy_without_thermal_terms_by_ωB97M-V_kJ_per_mol": 50.6, "centre": "Si2", "centre's_charge": 0.93, "centre's_neighbours": [{"atoms": "Si2–Ge3", "group": "GeH₄, which leaves", "length_ang": 4.155, "bond_order": 0, "charge": -0.06}, {"atoms": "Si2–Ge1", "group": "GeH₃", "length_ang": 2.388, "bond_order": 0.97, "charge": 0.19, "angle_from_the_leaving_atom": 75}, {"atoms": "Si2–F4", "group": "F", "length_ang": 1.673, "bond_order": 0.54, "charge": -0.63, "hydrogen_bonds_accepted": 0, "angle_from_the_leaving_atom": 100}, {"atoms": "Si2–O7", "group": "OH₂", "length_ang": 2.493, "bond_order": 0.15, "charge": -0.74, "hydrogen_bonds_accepted": 1, "angle_from_the_leaving_atom": 81}, {"atoms": "Si2–H12", "group": "H", "length_ang": 1.475, "bond_order": 0.92, "charge": -0.17, "angle_from_the_leaving_atom": 45}, {"atoms": "Si2–H13", "group": "H", "length_ang": 1.478, "bond_order": 0.92, "charge": -0.16, "angle_from_the_leaving_atom": 153}], "other_changing_bonds": [{"atoms": "Ge3–H25", "length_ang": 1.781, "bond_order": 0.63}, {"atoms": "O8–H25", "length_ang": 1.33, "bond_order": 0.32}]}, "the products' complex"], "barrier_at_25_C_kJ_per_mol": {"ωB97M-V": 110.7, "PBE0-D3(BJ)": 114.4, "r²SCAN-D4": 102.6, "LC-ωPBE-D3(BJ)": 127.0, "ωB97M-V in C-PCM": 97.6}}, "net_reaction": {"about": "That bond's reaction with the neutral reagent, between separate molecules in the continuum with no explicit water, each at 1 mol/L but for water, which is pure. Against eight measured equilibria, ωB97M-V's net reactions are 28 kJ/mol (109%) too favourable for the four in which HF replaces a borate's OH, and 6 (47%) off on average for the rest. Against the NBS tables (Wagman et al., J. Phys. Chem. Ref. Data 11, Suppl. 2, 1982), ωB97M-V in SMD hydrates a lone HF 14 kJ/mol (43%) too weakly, and a water 4 kJ/mol (16%) too strongly, which by itself makes the side with HF too high.", "smiles": "F + [GeH3][SiH2][GeH3] >> F[SiH2][GeH3] + [GeH4]", "free_energy_at_25_C_kJ_per_mol": {"ωB97M-V": -91.7, "PBE0-D3(BJ)": -72.5, "r²SCAN-D4": -87.4, "LC-ωPBE-D3(BJ)": -81.4, "CCSD(T)": -86.2, "ωB97M-V in C-PCM": -91.9}, "energy_without_thermal_terms_by_ωB97M-V_kJ_per_mol": -83.6}, "other_saddles_or_held_points": {"about": "These are the structures' own B3LYP-D4 energies, with no thermal terms, above the reactants' complex. None is on the paths above.", "list": [{"between": ["the reactants' complex", "intermediate 2"], "is_a_saddle": false, "energy_kJ_per_mol": 93.0, "changing_bonds_ang": ["Si–Ge 4.71"]}, {"between": ["the products' complex", "intermediate 1"], "is_a_saddle": true, "energy_kJ_per_mol": 101.0, "changing_bonds_ang": ["Ge–H 1.77", "N–H 1.08", "O–H 1.35"]}]}, "starts_in_the_search": 28863, "series": ["Si–GeH₃, with H or GeH₃ on the centre, in which what changes is the number of GeH₃ groups on the centre", "Si(GeH₃)–GeH₃, with H or OH on the centre, in which what changes is the number of OH groups on the centre", "Si(GeH₃)–GeH₃, with H or F on the centre, in which what changes is the number of F groups on the centre", "MH₂ with two M′H₃ groups, one of which leaves, in which what changes is the elements M and M′", "SiH₂(GeH₃)–GeH₃ with each etchant"], "structures_ang": {"the separate cluster": ["Ge -1.961 -0.333 0.190", "Si 0.163 0.576 0.803", "Ge 1.845 -0.081 -0.761", "H -2.370 0.162 -1.212", "H -1.897 -1.874 0.157", "H -3.062 0.081 1.189", "H 0.534 0.108 2.167", "H 0.075 2.062 0.844", "H 1.973 -1.617 -0.805", "H 3.225 0.506 -0.394", "H 1.476 0.410 -2.177"], "the reactants' complex": ["Ge -0.963 2.013 -1.753", "Si 0.736 0.338 -1.877", "Ge -0.271 -1.790 -2.304", "F 0.131 1.058 2.317", "N -1.562 -0.681 1.373", "O 0.430 -2.726 1.305", "O 1.024 3.334 1.418", "O 2.055 -0.672 2.120", "H -1.968 1.674 -0.633", "H -0.376 3.412 -1.465", "H -1.740 2.088 -3.084", "H 1.497 0.295 -0.602", "H 1.691 0.666 -2.970", "H 0.675 -2.952 -1.932", "H -0.632 -1.921 -3.799", "H -1.567 -1.949 -1.485", "H -0.937 0.095 1.758", "H -1.953 -0.403 0.467", "H -0.970 -1.532 1.255", "H -2.330 -0.879 2.021", "H 0.701 -3.032 0.426", "H 1.102 -2.044 1.560", "H 0.655 2.464 1.733", "H 0.605 3.486 0.559", "H 1.350 0.033 2.204", "H 2.616 -0.377 1.387"], "saddle 1": ["Ge -1.061 -0.291 -2.143", "Si -1.181 -1.577 -0.137", "Ge -3.245 -0.677 0.795", "F 0.851 -2.435 -0.898", "N 1.735 1.840 -0.808", "O -0.091 2.022 1.343", "O 1.742 0.247 2.367", "O 2.492 -0.745 -0.085", "H -1.949 -0.951 -3.224", "H -1.629 1.131 -1.916", "H 0.350 -0.126 -2.745", "H -0.272 -1.255 0.982", "H -1.527 -3.008 -0.301", "H -4.469 -0.699 -0.164", "H -3.092 0.820 1.199", "H -3.740 -1.384 2.090", "H 2.481 2.532 -0.679", "H 1.367 1.914 -1.761", "H 0.970 2.012 -0.113", "H 2.106 0.872 -0.642", "H 0.454 1.341 1.811", "H -0.969 1.623 1.237", "H 1.396 -0.473 2.915", "H 2.043 -0.188 1.531", "H 1.850 -1.466 -0.434", "H 3.390 -1.080 -0.220"], "intermediate 1": ["Ge 0.367 2.192 1.027", "Si 1.572 0.906 -0.594", "Ge 2.940 -0.188 1.259", "F 0.556 1.581 -1.974", "N -0.919 -1.676 1.079", "O -1.706 0.213 -2.189", "O -0.981 -2.407 -1.649", "O -2.736 0.353 0.369", "H -0.902 2.928 0.519", "H 1.295 3.279 1.626", "H -0.080 1.316 2.223", "H 2.787 1.493 -1.220", "H 1.131 -0.458 -0.990", "H 2.097 -1.180 2.146", "H 4.110 -1.125 0.786", "H 3.654 0.675 2.359", "H -0.806 -2.067 0.115", "H -1.558 -0.850 0.998", "H -1.336 -2.381 1.696", "H -0.008 -1.395 1.460", "H -2.216 0.469 -2.973", "H -0.887 0.769 -2.198", "H -1.224 -1.499 -1.951", "H -0.121 -2.584 -2.060", "H -2.437 0.386 -0.571", "H -2.591 1.250 0.707"], "held point 1": ["Ge 0.659 -0.251 2.184", "Si -1.718 -0.309 2.448", "Ge -0.715 2.779 0.279", "F -2.058 -1.494 3.543", "N 1.391 0.444 -2.130", "O 2.133 -2.177 -1.410", "O -0.535 -2.579 -0.897", "O -1.343 0.002 -1.499", "H 1.282 -1.396 3.017", "H 1.086 -0.436 0.722", "H 1.228 1.082 2.706", "H -2.459 -0.693 1.227", "H -2.278 0.928 3.037", "H -0.570 3.614 1.632", "H 0.831 2.891 -0.126", "H -1.186 4.023 -0.610", "H 0.354 0.349 -2.077", "H 1.680 0.716 -3.075", "H 1.811 -0.481 -1.871", "H 1.685 1.167 -1.462", "H 1.202 -2.400 -1.154", "H 2.634 -2.204 -0.581", "H -0.896 -1.672 -1.038", "H -0.745 -2.795 0.024", "H -2.113 0.160 -2.067", "H -1.360 0.733 -0.822"], "intermediate 2": ["Ge 2.266 -0.841 1.306", "Si -0.064 -1.301 1.551", "Ge 0.386 -2.637 -1.726", "F -0.537 -0.300 2.813", "N -2.431 1.428 -0.591", "O 1.065 2.355 -0.263", "O -0.930 2.339 1.617", "O -0.159 0.689 -2.121", "H 2.607 -0.421 -0.136", "H 3.089 -2.099 1.651", "H 2.701 0.295 2.259", "H -0.400 -2.640 2.082", "H -0.969 -0.850 0.478", "H -0.739 -3.777 -1.695", "H 0.522 -2.617 -0.101", "H 1.602 -3.668 -1.888", "H -1.672 1.126 -1.245", "H -3.038 0.630 -0.376", "H -2.991 2.170 -1.023", "H 0.033 -0.289 -2.115", "H 1.942 2.019 -0.028", "H -0.123 2.352 1.045", "H -0.811 1.574 2.207", "H -1.984 1.781 0.291", "H -0.087 0.956 -3.051", "H 0.721 1.727 -0.940"], "held point 2": ["Ge -1.031 -0.225 -1.840", "Si 0.555 -2.016 -1.862", "Ge -1.441 -2.613 1.610", "F -0.185 -3.337 -2.506", "N -0.301 2.330 1.467", "O 0.929 2.875 -1.041", "O 2.279 0.456 -0.362", "O 0.840 -0.176 1.986", "H -2.383 -0.734 -2.380", "H -1.247 0.332 -0.426", "H -0.554 0.920 -2.758", "H 1.040 -2.435 -0.531", "H 1.699 -1.747 -2.767", "H -1.092 -4.175 1.699", "H -2.916 -2.779 2.215", "H -1.918 -2.679 0.082", "H -1.319 2.249 1.380", "H 0.105 2.618 0.550", "H 0.102 1.401 1.743", "H -0.082 3.033 2.181", "H 0.365 2.759 -1.823", "H 1.412 3.702 -1.191", "H 1.804 0.190 0.454", "H 1.845 1.289 -0.636", "H 0.166 -0.919 1.943", "H 1.327 -0.319 2.813"], "intermediate 3": ["Ge 1.661 -1.128 -0.086", "Si 2.150 0.988 0.913", "Ge -1.032 -1.201 3.152", "F 3.460 0.526 1.882", "N -1.803 -0.541 -1.908", "O 0.394 0.965 -2.950", "O -1.954 0.742 0.593", "O 0.413 1.798 -0.301", "H 2.521 -2.253 0.535", "H 0.182 -1.531 0.065", "H 1.975 -1.100 -1.600", "H 1.273 1.510 1.979", "H 2.852 1.980 0.071", "H -1.137 -2.795 3.030", "H -1.341 -1.173 4.724", "H 0.559 -1.196 3.331", "H -2.659 -0.498 -2.471", "H -1.033 -0.031 -2.391", "H -1.532 -1.523 -1.782", "H -1.963 -0.103 -0.971", "H 1.185 0.433 -3.138", "H 0.312 1.582 -3.694", "H -2.689 1.324 0.844", "H -1.764 0.178 1.403", "H 0.430 1.575 -1.260", "H -0.459 1.471 0.031"], "saddle 2": ["Ge -1.063 -0.272 1.400", "Si -1.203 -0.599 -0.973", "Ge 1.427 -3.478 1.105", "F -2.844 0.057 -1.044", "N 2.074 1.150 -0.361", "O -2.589 2.752 -0.624", "O 0.063 3.043 0.115", "O 0.679 -1.261 -0.933", "H 0.354 0.100 1.888", "H -2.026 0.838 1.877", "H -1.464 -1.563 2.151", "H -0.702 0.416 -1.928", "H -1.628 -1.915 -1.502", "H 2.006 -3.015 2.499", "H 0.290 -4.449 1.611", "H 2.522 -4.549 0.718", "H 2.638 1.078 0.493", "H 2.679 1.441 -1.136", "H 1.313 1.859 -0.218", "H 1.653 0.217 -0.576", "H -2.784 1.810 -0.814", "H -2.781 3.218 -1.452", "H -0.874 2.926 -0.179", "H 0.310 3.932 -0.179", "H 0.968 -2.145 -0.144", "H 0.981 -1.593 -1.796"], "the products' complex": ["Ge -2.603 -0.662 -1.340", "Si -0.340 -0.249 -2.053", "Ge 0.456 -2.727 1.220", "F -0.326 -1.801 -2.925", "N -0.498 1.090 1.591", "O 2.308 1.219 2.015", "O -0.253 1.354 -1.119", "O 2.292 2.054 -0.591", "H -2.988 -2.163 -1.265", "H -2.948 -0.060 0.048", "H -3.636 -0.028 -2.316", "H -0.122 0.465 -3.344", "H 0.802 -0.707 -1.221", "H -0.894 -2.005 1.078", "H 0.390 -3.703 2.409", "H 1.568 -1.694 1.470", "H -0.933 0.192 1.825", "H -0.496 1.221 0.538", "H 0.496 1.098 1.913", "H -1.020 1.846 2.044", "H 2.655 0.313 2.022", "H 2.402 1.521 1.076", "H -0.807 2.060 -1.483", "H 1.344 1.864 -0.836", "H 0.756 -3.511 -0.069", "H 2.395 3.013 -0.688"], "saddle 3": ["Ge -1.881 0.237 -1.054", "Si -0.605 -1.557 -1.981", "Ge -0.738 -2.344 2.097", "F -1.803 -2.589 -2.526", "N 0.814 2.408 1.374", "O 0.962 2.633 -1.478", "O 1.273 -0.087 -1.251", "O 1.403 -0.219 1.345", "H -3.355 -0.193 -0.882", "H -1.358 0.702 0.315", "H -1.862 1.451 -2.008", "H 0.133 -2.441 -1.058", "H 0.107 -1.263 -3.242", "H -0.329 -3.858 1.985", "H -1.392 -2.325 3.528", "H -2.020 -2.322 1.188", "H -0.122 2.570 1.759", "H 1.488 2.991 1.879", "H 0.821 2.654 0.360", "H 1.072 1.371 1.462", "H 1.077 1.650 -1.501", "H 0.083 2.782 -1.860", "H 2.088 -0.428 -1.649", "H 1.396 -0.177 -0.245", "H 0.507 -1.132 1.707", "H 2.240 -0.514 1.737"]}, "run_times": ["search by a learned potential (OrbMol-v2) plus a model of solvation, 3 runs (26 atoms): 806 to 1,135 s each on 32 vCPUs (AMD EPYC, Intel Xeon).", "convergence of saddles, with the descents to their ends, by B3LYP-D4 in C-PCM water, in PySCF, 16 runs (26 atoms): 535 to 1,512 s each on 8 vCPUs (AMD EPYC, Intel Xeon).", "relaxation of the lowest candidates by B3LYP-D4 in C-PCM water, in PySCF, 7 runs (26 atoms): 417 to 652 s each on 8 vCPUs (AMD EPYC, Intel Xeon).", "vibrations by B3LYP-D4 in C-PCM water, in PySCF, 10 runs (26 atoms): 721 to 1,034 s each on 16 vCPUs (AMD EPYC, Intel Xeon).", "def2-TZVPD single points in PySCF, in four functionals in SMD water, and in ωB97M-V also in C-PCM and a vacuum, 19 runs (2 to 26 atoms): 11 to 948 s each on 4 vCPUs (AMD EPYC, Intel Xeon).", "search by a learned potential (OrbMol-v2) plus a model of solvation, 2 runs (11 to 15 atoms): 15 to 397 s each on 16 vCPUs (AMD EPYC, Intel Xeon).", "relaxation of the lowest candidates by B3LYP-D4 in C-PCM water, in PySCF, 5 runs (2 to 15 atoms): 12 to 152 s each on 4 vCPUs (AMD EPYC).", "vibrations by B3LYP-D4 in C-PCM water, in PySCF, 5 runs (2 to 15 atoms): 7 to 250 s each on 4 vCPUs (AMD EPYC).", "search by a learned potential (OrbMol-v2) plus a model of solvation, 3 runs (2 to 8 atoms): 11 to 27 s each on 4 vCPUs (AMD EPYC)."]}